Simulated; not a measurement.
{"series": "Cu(acac)2* → Cu(CH3C(O)CHC(CH2)O)(acac)* + H* (acac is acetylacetonate, C5H7O2), on the clean faces of conductors", "what_changes": "the face", "about": "These values are gathered from the members' own records, and the series may have further members that aren't given here. A pair of members is compared in the methods that have both. The methods disagree on it if two put it in opposite orders, each by more than any stated margin, and it's otherwise too close to tell if one is within that margin. Signs are counted likewise. A percentage is null where the mean size is within the margin. Agreement between methods doesn't show that they're right.", "quantities": [{"quantity": "the reaction's energy, in eV", "methods_and_checks": ["Plane-wave PAW DFT. rev-vdW-DF2 made the structures and vibrations, from starts that learned potentials proposed, and r²SCAN+rVV10, optB88-vdW and RPBE are single points on those structures. optB88-vdW is close kin to rev-vdW-DF2, so their agreement shows little, and RPBE has no dispersion, so it binds large fragments too weakly. A star marks what is adsorbed. Each fragment is alone in its cell on a clean face, where a film that grows is crowded and rough. Energies are electronic, with no zero-point energy unless they say so. Against 9 binding energies of H, O and small molecules on Ru, Rh and Ir, derived from measurements, the mean absolute error was 0.33 eV (29% of the mean size) in rev-vdW-DF2, 0.49 (43%) in r²SCAN+rVV10, 0.33 (29%) in optB88-vdW and 0.29 (25%) in RPBE. In rev-vdW-DF2, all of them were too strong. RPBE's error is mostly that of NH₃ and two alkanes, which it binds too weakly or not at all. In rev-vdW-DF2, 7 differences between them of over 0.2 eV (0.61 on average) were 25% off, and 100% had the right sign. So rev-vdW-DF2 missed our pass mark (0.2 eV and 25%, with differences under 50% off and 85% right in sign). Trends between faces are barely tested. No measured case had a halogen, a precursor or a large ligand, or was on Mo or a compound. In all 26 whole reactions that were checked against tabulated enthalpies (of metal halides, carbonyls and RuO₄), all four methods put the way from the gaseous precursor to the film too far uphill, by a mean 1.6 to 1.9 eV a molecule (47% to 57% of the mean size). Their spread doesn't show this error, and how it's shared among the steps is unknown."], "members": [{"member": "Cu(111)", "rev-vdW-DF2": 0.16, "r²SCAN+rVV10": -0.13, "optB88-vdW": 0.27, "RPBE": 0.6}, {"member": "η₂-CuAl(001)", "rev-vdW-DF2": -0.75, "r²SCAN+rVV10": -0.74, "optB88-vdW": -0.86, "RPBE": -0.37}, {"member": "θ-CuAl₂(001)", "note": "Cu(acac)2* moves an atom of the slab by 0.89 Å, so it doesn't simply lie on the face as that was cut. Cu(CH3C(O)CHC(CH2)O)(acac)* moves an atom of the slab by 0.79 Å, so it doesn't simply lie on the face as that was cut. Cu(CH3C(O)CHC(CH2)O)(acac)* is 0.44 eV higher in rev-vdW-DF2 in the lowest pose found with no bond past the usual limit.", "rev-vdW-DF2": -0.53, "r²SCAN+rVV10": -0.35, "optB88-vdW": -0.65, "RPBE": -0.37}, {"member": "θ-CuAl₂(101)", "rev-vdW-DF2": 0.23, "r²SCAN+rVV10": 0.02, "optB88-vdW": 0.28, "RPBE": 0.52}], "agreement": {"margin": 0.05, "all methods but RPBE": {"on_each_member's_sign": {"agree": 2, "disagree": 1, "too_close_to_tell": 1}, "on_each_pair's_order": {"agree": 5, "disagree": 0, "too_close_to_tell": 1}}, "all methods": {"on_each_member's_sign": {"agree": 2, "disagree": 1, "too_close_to_tell": 1}, "on_each_pair's_order": {"agree": 4, "disagree": 1, "too_close_to_tell": 1}}, "r²SCAN+rVV10 against rev-vdW-DF2": {"on_each_member's_sign": {"agree": 2, "disagree": 1, "too_close_to_tell": 1}, "on_each_pair's_order": {"agree": 6, "disagree": 0}, "mean_difference": -0.0775, "mean_absolute_difference_as_percent_of_the_mean_size": 41.3, "mean_absolute_difference_in_changes_between_members_as_percent_of_their_mean_size": 44.9}, "optB88-vdW against rev-vdW-DF2": {"on_each_member's_sign": {"agree": 4, "disagree": 0}, "on_each_pair's_order": {"agree": 5, "disagree": 0, "too_close_to_tell": 1}, "mean_difference": -0.0175, "mean_absolute_difference_as_percent_of_the_mean_size": 23.4, "mean_absolute_difference_in_changes_between_members_as_percent_of_their_mean_size": 23.4}, "RPBE against rev-vdW-DF2": {"on_each_member's_sign": {"agree": 4, "disagree": 0}, "on_each_pair's_order": {"agree": 4, "disagree": 1, "too_close_to_tell": 1}, "mean_difference": 0.318, "mean_absolute_difference_as_percent_of_the_mean_size": 76.0, "mean_absolute_difference_in_changes_between_members_as_percent_of_their_mean_size": 25.6}}}, {"quantity": "the barrier, as the rise from the reactants to the highest of them, the top and the products, in eV", "methods_and_checks": ["Plane-wave PAW DFT. rev-vdW-DF2 made the structures and vibrations, from starts that learned potentials proposed, and r²SCAN+rVV10, optB88-vdW and RPBE are single points on those structures. optB88-vdW is close kin to rev-vdW-DF2, so their agreement shows little, and RPBE has no dispersion, so it binds large fragments too weakly. A star marks what is adsorbed. Each fragment is alone in its cell on a clean face, where a film that grows is crowded and rough. Energies are electronic, with no zero-point energy unless they say so. Against 15 barriers of small molecules on Ru, Rh, Ir and NiAl, derived from measurements (three are those of functionals that match molecular beams, one of them RPBE), the mean absolute error was 0.41 eV (46% of the mean size) in rev-vdW-DF2, 0.50 (55%) in r²SCAN+rVV10, 0.35 (39%) in optB88-vdW and 0.16 (18%) in RPBE. On average rev-vdW-DF2 put the 7 from the gas 0.56 eV (77%) too low, the 5 splittings on the surface 0.29 eV (31%) too low and the 3 recombinations 0.28 eV (22%) too high. In rev-vdW-DF2, 29 differences between them of over 0.2 eV (0.87 on average) were 58% off, and 86% had the right sign. So rev-vdW-DF2 missed our pass mark (0.2 eV and 25%, with differences under 50% off and 85% right in sign). RPBE met it. Trends between faces are barely tested. No measured case had a halogen, a precursor or a large ligand, or was on Mo or a silicide. In all 26 whole reactions that were checked against tabulated enthalpies (of metal halides, carbonyls and RuO₄), all four methods put the way from the gaseous precursor to the film too far uphill, by a mean 1.6 to 1.9 eV a molecule (47% to 57% of the mean size). Their spread doesn't show this error, and how it's shared among the steps is unknown."], "members": [{"member": "Cu(111)", "rev-vdW-DF2": 1.1, "r²SCAN+rVV10": 0.97, "optB88-vdW": 1.21, "RPBE": 1.53}, {"member": "η₂-CuAl(001)", "note": "On PET-MAD the molecule broke as it landed in 46 of 112 tries, so it probably also has a faster way to split than this one.", "rev-vdW-DF2": 0.7, "r²SCAN+rVV10": 0.86, "optB88-vdW": 0.64, "RPBE": 0.86}, {"member": "θ-CuAl₂(001)", "note": "Cu(acac)2* moves an atom of the slab by 0.89 Å, so it doesn't simply lie on the face as that was cut. Cu(CH3C(O)CHC(CH2)O)(acac)* moves an atom of the slab by 0.79 Å, so it doesn't simply lie on the face as that was cut. Cu(CH3C(O)CHC(CH2)O)(acac)* is 0.44 eV higher in rev-vdW-DF2 in the lowest pose found with no bond past the usual limit. On PET-MAD the molecule broke as it landed in 29 of 64 tries, so it probably also has a faster way to split than this one.", "rev-vdW-DF2": 1.11, "r²SCAN+rVV10": 1.38, "optB88-vdW": 1.16, "RPBE": 0.87}, {"member": "θ-CuAl₂(101)", "note": "On PET-MAD the molecule broke as it landed in 44 of 112 tries, so it probably also has a faster way to split than this one.", "rev-vdW-DF2": 0.77, "r²SCAN+rVV10": 0.74, "optB88-vdW": 0.79, "RPBE": 1.01}], "agreement": {"margin": 0.05, "all methods but RPBE": {"on_each_member's_sign": {"agree": 4, "disagree": 0}, "on_each_pair's_order": {"agree": 4, "disagree": 1, "too_close_to_tell": 1}}, "all methods": {"on_each_member's_sign": {"agree": 4, "disagree": 0}, "on_each_pair's_order": {"agree": 2, "disagree": 3, "too_close_to_tell": 1}}, "r²SCAN+rVV10 against rev-vdW-DF2": {"on_each_member's_sign": {"agree": 4, "disagree": 0}, "on_each_pair's_order": {"agree": 4, "disagree": 1, "too_close_to_tell": 1}, "mean_difference": 0.0675, "mean_absolute_difference_as_percent_of_the_mean_size": 16.0, "mean_absolute_difference_in_changes_between_members_as_percent_of_their_mean_size": 89.1}, "optB88-vdW against rev-vdW-DF2": {"on_each_member's_sign": {"agree": 4, "disagree": 0}, "on_each_pair's_order": {"agree": 5, "disagree": 0, "too_close_to_tell": 1}, "mean_difference": 0.03, "mean_absolute_difference_as_percent_of_the_mean_size": 6.5, "mean_absolute_difference_in_changes_between_members_as_percent_of_their_mean_size": 34.6}, "RPBE against rev-vdW-DF2": {"on_each_member's_sign": {"agree": 4, "disagree": 0}, "on_each_pair's_order": {"agree": 3, "disagree": 1, "too_close_to_tell": 2}, "mean_difference": 0.147, "mean_absolute_difference_as_percent_of_the_mean_size": 29.1, "mean_absolute_difference_in_changes_between_members_as_percent_of_their_mean_size": 134.0}}}]}